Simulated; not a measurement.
{"formula": "BaY4Zn5", "space_group": "P4/mmm", "property": "electric field gradients and quadrupole couplings", "method": {"name": "r²SCAN", "program": "dft", "known_error": "In our tests on 74 crystals, 83 quadrupole couplings of various elements lay typically 10% from the measured ones, and within 25% four times in five, though small ones can be far off."}, "notes": ["The gradients are for atoms at rest. Vzz is the tensor's principal value of largest size. A coupling is the size of eQVzz/h, for the isotope's tabulated quadrupole moment Q (Stone, IAEA, INDC(NDS)-0833, 2021). A site's number counts its element's sites in the structure's order."], "caution": "Some of these results are doubtful; see the notes after them.", "values": {"sites": {"Ba": {"Vzz_1e21_V_per_m2": -17.0, "asymmetry": 0.0, "isotope": "137Ba", "quadrupole_coupling_size_MHz": 97.2, "highest_NQR_line_MHz": 48.6}, "Y1": {"Vzz_1e21_V_per_m2": 3.23, "asymmetry": 0.0}, "Y2": {"Vzz_1e21_V_per_m2": 0.94, "asymmetry": 0.0}, "Zn1": {"Vzz_1e21_V_per_m2": 0.55, "asymmetry": 0.0, "Vzz_axis": "along c", "isotope": "67Zn", "quadrupole_coupling_size_MHz": 1.64, "highest_NQR_line_MHz": 0.491}, "Zn2": {"Vzz_1e21_V_per_m2": -0.65, "asymmetry": 0.0, "Vzz_axis": "along c (towards a neighbouring Zn)", "isotope": "67Zn", "quadrupole_coupling_size_MHz": 1.9, "highest_NQR_line_MHz": 0.571}, "Zn3": {"Vzz_1e21_V_per_m2": -0.23, "asymmetry": 0.0, "Vzz_axis": "along c (towards a neighbouring Zn)", "isotope": "67Zn", "quadrupole_coupling_size_MHz": 0.678, "highest_NQR_line_MHz": 0.203}}}, "structure": {"cell": {"a": 3.634, "c": 18.444}, "sites": [["Ba", "1a", 0, 0, 0], ["Y", "2g", 0, 0, 0.2151], ["Y", "2g", 0, 0, 0.4053], ["Zn", "1d", 0.5, 0.5, 0.5], ["Zn", "2h", 0.5, 0.5, 0.1301], ["Zn", "2h", 0.5, 0.5, 0.309]], "relaxed_in": "r²SCAN", "starting_structure": "a guess, made by putting other elements into a structure that a learned potential had relaxed, and scaling its cell"}, "ground_state": {"method": "r²SCAN", "program": "dft", "energy_above_hull_meV_per_atom": 44, "magnetic_order": "none"}, "notes_on_the_results": {"notes": ["At Zn3, a coarser mesh of k-points changes the gradient by 9%.", "At Ba, Y1 and Y2, a coarser mesh of k-points may change the gradient by up to a quarter, or by 0.04 × 10²¹ V/m² where it is small."]}, "run_times": {"this_property": ["r²SCAN single point with electric field gradients, 2 runs (10 atoms): 17 s (784 k-points) and 18 s (1,536 k-points) on 16 vCPUs (AMD EPYC)."]}}